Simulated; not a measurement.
{"title": "On NiCl₂(10-14), one Ni atom takes 2 acnac in exchange for the surface's halide", "sort": "ligand exchange", "process": "A model of a step in thermal atomic layer etching. Materials and reagents are varied systematically, so this pair needn't be a known or workable etch.", "surface": "NiCl₂(10-14). The reacting atom is one of the top Ni atoms, chosen for its low coordination. It starts with 5 Cl as neighbours, of which no Cl is terminal.", "notation": "Each energy is that of its equation's right side less the left, so it's negative where energy is released. What isn't in square brackets is a gas. acnac is 4-iminopent-2-en-2-olate.", "series": [{"series": "On chlorides, heavier halides and chlorinated surfaces, a metal atom takes 2 acnac in exchange for the surface's halide", "what_changes": "the surface", "here": "NiCl₂(10-14)"}, {"series": "On the (10-14) face of a dichloride of the CdCl₂ type, a metal atom takes 2 acnac in exchange for the surface's halide", "what_changes": "the compound", "here": "NiCl₂"}, {"series": "On NiCl₂(10-14), one Ni atom takes 2 of an anionic ligand in exchange for the surface's halide", "what_changes": "the ligand", "here": "acnac"}, {"series": "On NiCl₂(10-14), one Ni atom takes one acnac after another", "what_changes": "their number", "here": 2}, {"series": "On chlorides, heavier halides and chlorinated surfaces, a metal atom takes as many acnac as its valence", "what_changes": "the surface", "here": "NiCl₂(10-14)"}], "method": {"slab": "The slab was cut from the crystal, at r²SCAN+rVV10's lattice, as a stoichiometric and nonpolar one whose ending the learned potential PET-MAD chose. Both its sides were relaxed in r²SCAN+rVV10 before its lowest atoms were held. Its ions start in high spin, all parallel. The searches for lower electronic states keep that order, and no Hubbard U is used. For this record DFT relaxed all but the 18 held atoms of the slab's 72 (Ni₂₄Cl₄₈), in a periodic cell of 12.48 by 12.48 Å at 112° (1.44 nm²) that is 27.5 Å high.", "dft": "Plane-wave PAW DFT in our DFT code, with a cutoff of 570 eV (around which the plane waves fade out), the Γ point alone, Gaussian smearing of 0.02 eV and a dipole correction. Each gas is one molecule in a box, at the same cutoff. Structures were converged on r²SCAN+rVV10's own forces, to 0.03 eV/Å unless a doubt says otherwise, by our optimiser, in which a learned potential only chooses the next point. Each energy is then a single point with a search for lower electronic states, magnetic ones included. The values in HSE06-D3(BJ), rev-vdW-DF2, RPBE and ωB97M-V are such single points on r²SCAN+rVV10's structures, and not those methods' own minima or saddles. RPBE has no dispersion term, so can put a state that dispersion binds, as it does a large adsorbed molecule, far too high. The values on a finer k-mesh are single points on the same structures.", "search": "Each changed surface was searched with the potential PET-MAD-S 1.6, learned from r²SCAN without spin, with D3(BJ) added, in 384 to 720 relaxations from random starts, short hot dynamics, ligands placed anew and hops of anions. That potential was shown Mg in place of Ni, and Zn for the reacting atom, and in a second search Ni itself there, for low spin. The lowest forms were then annealed and ranked again by a second learned potential, for further starts. Only forms in which every ligand is whole and bonded to the reacting atom, and no other metal atom has moved by over 1.6 Å, were counted. Those counts include a deeper search, from new starts and with more moves of anions, for the surface with 2 acnac on its Ni atom and 2 Cl fewer and the surface without its Ni atom and 2 Cl. The vacancy was also searched without the limit on moves, which gained 0.1 eV at most. Molecules' shapes and spins were searched with the learned potential OrbMol-v2. DFT relaxed the lowest one or few of each, and its own lowest is given. A lower form may exist.", "crystal": "The bulk crystal is NiCl₂ in the space group R-3m, relaxed in r²SCAN+rVV10, with a 7×7×7 mesh of k-points. It starts as a ferromagnet, and its largest moment in μB ends at 1.7 in HSE06-D3(BJ), 1.5 in RPBE, 1.4 in rev-vdW-DF2, 1.6 in r²SCAN+rVV10 and 1.7 in ωB97M-V."}, "known_errors": ["This sort missed our check against the temperatures at which chlorosilanes and TiCl₄ begin to etch fluoride powders, which tests only an order. Over 17 cases, the energy of an atom's whole removal from one flat face in r²SCAN+rVV10 put 28 of 38 like pairs (74%) in the measured order, where the mark was 75% and chance gives 50%. Those cases rest on seven slabs, and no other ligand or sort of surface was tested.", "A search with twice the effort and another seed led DFT to a form of one of the changed surfaces over 0.1 eV lower in 11 of 46 repeated cases (by up to 1.33 eV). Those repeats were made without any deeper search. On halides, slabs with 1.5 to 2.1 times the atoms changed 12 cases' energies by 0.076 eV on average (2.1% of their mean size), and by at most 0.22. VASP, on the same structures and where it found the same total moments, changed 26 cases' energies by 0.035 eV on average (1.3% of their mean size), and by at most 0.18. A finer k-mesh changed 24 cases' energies by 0.007 eV on average (0.2% of their mean size), and by at most 0.08.", "With two or more ligands on the atom, one search alone can miss a far lower form. ", "Molecules and crystals passed our check of the changes between like cases, against measured or tabulated enthalpies, which include the vibrations that these energies lack. r²SCAN+rVV10's mean errors, with their shares of the enthalpies' mean size, were 0.17 eV (5%) for 19 sublimations of halides, 0.10 eV (9%) for 13 gaseous dimers and adducts, 0.31 eV (33%) for 9 gas reactions that each exchange two to four F for Cl (half of it from InF₃ alone) and 0.33 eV (35%) for 4 reactions that form gaseous acetylacetonates. In the first two groups its values mostly lie above the enthalpies. On r²SCAN+rVV10's structures the four shares were 4, 8, 50 and 52% in HSE06-D3(BJ); 11, 10, 39 and 46% in rev-vdW-DF2; 43, 42, 41 and 53% in RPBE; 4, 5, 35 and 24% in ωB97M-V.", "Energies are electronic ones, extrapolated to no smearing, with no zero-point, thermal or entropy terms and no spin–orbit coupling. They hold for this slab and coverage, and the slab's size wasn't varied for this case.", "These are differences between minima. No barrier was calculated, nor any decomposition of the ligands, and each gas is the one written molecule, though some would condense or form larger ones."], "values": [{"quantity": "energy to take up the last ligand from its acid", "definition": "[the surface with 1 acnac on its Ni atom and 1 Cl fewer] + Hacnac → [the surface with 2 acnac on its Ni atom and 2 Cl fewer] + HCl", "eV": {"r²SCAN+rVV10": 0.12, "HSE06-D3(BJ)": 0.25, "rev-vdW-DF2": 0.18, "RPBE": 0.97, "r²SCAN+rVV10 on a finer k-mesh": 0.12}, "agreement": "The 3 methods with dispersion agree on the sign, and span 0.13 eV, or 108% of r²SCAN+rVV10's value. RPBE, without dispersion, has the same sign as r²SCAN+rVV10."}, {"quantity": "energy for the atom to leave with its ligands", "definition": "[the surface with 2 acnac on its Ni atom and 2 Cl fewer] → [the surface without its Ni atom and 2 Cl] + Ni(acnac)₂", "eV": {"r²SCAN+rVV10": 2.26, "HSE06-D3(BJ)": 2.2, "rev-vdW-DF2": 1.3, "RPBE": -1.01, "r²SCAN+rVV10 on a finer k-mesh": 2.26}, "agreement": "The 3 methods with dispersion agree on the sign, and span 0.96 eV, or 42% of r²SCAN+rVV10's value. RPBE, without dispersion, has the opposite sign to r²SCAN+rVV10."}, {"quantity": "energy for the atom to leave as its plain halide", "definition": "[the starting surface] → [the surface without its Ni atom and 2 Cl] + NiCl₂", "eV": {"r²SCAN+rVV10": 3.42, "HSE06-D3(BJ)": 3.31, "rev-vdW-DF2": 2.75, "RPBE": 1.39, "ωB97M-V": 3.47, "r²SCAN+rVV10 on a finer k-mesh": 3.42}, "agreement": "The 4 methods with dispersion agree on the sign, and span 0.72 eV, or 21% of r²SCAN+rVV10's value. RPBE, without dispersion, has the same sign as r²SCAN+rVV10."}, {"quantity": "energy of the whole removal from this site", "definition": "[the starting surface] + 2 Hacnac → [the surface without its Ni atom and 2 Cl] + Ni(acnac)₂ + 2 HCl", "eV": {"r²SCAN+rVV10": 2.38, "HSE06-D3(BJ)": 2.68, "rev-vdW-DF2": 1.49, "RPBE": 0.81, "ωB97M-V": 2.71, "r²SCAN+rVV10 on a finer k-mesh": 2.38}, "agreement": "The 4 methods with dispersion agree on the sign, and span 1.22 eV, or 51% of r²SCAN+rVV10's value. RPBE, without dispersion, has the same sign as r²SCAN+rVV10."}, {"quantity": "energy of the whole removal from the bulk crystal", "definition": "[one Ni atom's share of the bulk crystal] + 2 Hacnac → Ni(acnac)₂ + 2 HCl", "eV": {"r²SCAN+rVV10": 1.57, "HSE06-D3(BJ)": 1.94, "rev-vdW-DF2": 0.77, "RPBE": 0.31, "ωB97M-V": 1.87}, "agreement": "The 4 methods with dispersion agree on the sign, and span 1.17 eV, or 75% of r²SCAN+rVV10's value. RPBE, without dispersion, has the same sign as r²SCAN+rVV10."}], "states": {"about": "All of these are r²SCAN+rVV10's, unless a key names another method. An atom's number is its place in the cell, and a bonded neighbour is any atom within about 1.3 times the sum of the covalent radii. Atoms' moments are Hirshfeld's. A slab's gap and edges are those of the whole thin slab at its k-points, surface states and underside included, so they aren't the material's own. Where a molecule has no bound empty level, its LUMO is a state of its box. The dipole is the whole cell's, and is positive where its positive end is on top. Numbers differ from state to state. Positions are those of the reacting atom, its ligands and their bonded neighbours, or of the atoms around a vacancy, with the vacuum along +z.", "each": [{"state": "the starting surface", "formula": "Ni₂₄Cl₄₈", "bonded_neighbours_Å": {"Ni23": "Cl61 2.30, Cl66 2.30, Cl48 2.32, Cl58 2.41, Cl57 2.41"}, "bonds_that_tie_it_to_the_surface_Å": {"Ni23": [2.3, 2.3, 2.32, 2.41, 2.41]}, "bader_charges_e": {"Ni23": 1.11}, "moments_muB": {"cell": 48.0, "Ni23": 1.62, "sizes on the other Ni": "1.59 to 1.62"}, "gap_eV": {"r²SCAN+rVV10": 1.77, "HSE06-D3(BJ)": 3.66}, "band_edges_from_the_vacuum_eV": {"r²SCAN+rVV10": {"highest_filled": -6.74, "lowest_empty": -4.97}, "HSE06-D3(BJ)": {"highest_filled": -7.54, "lowest_empty": -3.88}}, "dipole_e_Å": 0.0, "positions_Å": "Ni23 9.66 1.98 13.49; Cl48 9.74 2.10 11.17; Cl57 9.17 4.34 13.56; Cl58 12.03 2.41 13.56; Cl61 10.26 -0.20 13.86; Cl66 7.41 1.73 13.87"}, {"state": "the surface with 1 acnac on its Ni atom and 1 Cl fewer", "formula": "Ni₂₄C₅H₈NOCl₄₇", "other_starts_relaxed_by_dft_lie_higher_by_eV": [0.0, 0.0, 0.0, 0.19, 0.19, 0.91, 1.42], "bonded_neighbours_Å": {"Ni23": "N78 2.19, C76 2.29, Cl56 2.37, Cl60 2.37, Cl47 2.40, Cl57 2.46"}, "bonds_that_tie_it_to_the_surface_Å": {"Ni23": [2.37, 2.37, 2.4, 2.46]}, "ligands'_bonds_to_metal_atoms_Å": ["acnac: O72–Ni22 1.97, N78–Ni22 2.03, N78–Ni23 2.19"], "rise_from_its_starting_place_Å": 0.16, "bader_charges_e": {"Ni23": 1.08, "O72": -1.19, "N78": -1.23, "sum over the ligands": -0.43}, "moments_muB": {"cell": 48.0, "Ni23": 1.53, "sizes on the other Ni": "1.58 to 1.62"}, "gap_eV": {"r²SCAN+rVV10": 1.44, "HSE06-D3(BJ)": 3.13}, "dipole_e_Å": 0.6}, {"state": "the surface with 2 acnac on its Ni atom and 2 Cl fewer", "formula": "Ni₂₄C₁₀H₁₆N₂O₂Cl₄₆", "other_starts_relaxed_by_dft_lie_higher_by_eV": [0.0, 0.0, 0.18, 0.18, 0.31, 0.68, 0.73, 0.88], "bonded_neighbours_Å": {"Ni23": "O71 1.97, N77 2.05, N92 2.23, Cl58 2.40, Cl48 2.46, Cl57 2.48"}, "bonds_that_tie_it_to_the_surface_Å": {"Ni23": [2.4, 2.46, 2.48]}, "ligands'_bonds_to_metal_atoms_Å": ["acnac: O71–Ni23 1.97, N77–Ni22 2.21, N77–Ni23 2.05", "acnac: O86–Ni24 1.95, N92–Ni23 2.23, N92–Ni24 2.02"], "rise_from_its_starting_place_Å": 0.33, "bader_charges_e": {"Ni23": 1.19, "O71": -1.19, "N77": -1.23, "O86": -1.19, "N92": -1.23, "sum over the ligands": -0.99}, "moments_muB": {"cell": 48.0, "Ni23": 1.6, "sizes on the other Ni": "1.53 to 1.62"}, "gap_eV": {"r²SCAN+rVV10": 1.17, "HSE06-D3(BJ)": 2.76}, "band_edges_from_the_vacuum_eV": {"r²SCAN+rVV10": {"highest_filled": -5.09, "lowest_empty": -3.92}, "HSE06-D3(BJ)": {"highest_filled": -5.66, "lowest_empty": -2.9}}, "dipole_e_Å": 0.97, "positions_Å": "Ni22 6.96 3.97 13.63; Ni23 9.80 2.23 13.82; Ni24 12.54 0.29 13.84; Cl48 9.76 2.12 11.36; Cl57 9.21 4.62 13.50; Cl58 12.15 2.67 13.58; O71 9.85 2.80 15.70; C72 8.86 3.30 16.31; C73 9.18 4.19 17.47; C74 7.50 3.05 15.99; C75 7.06 2.13 15.02; C76 5.80 1.36 15.26; N77 7.77 1.94 13.89; H78 8.32 4.38 18.10; H79 9.99 3.75 18.06; H80 9.55 5.14 17.07; H81 6.77 3.35 16.73; H82 5.13 1.90 15.93; H83 5.27 1.13 14.34; H84 6.08 0.42 15.74; H85 7.34 1.25 13.27; O86 12.92 0.59 15.73; C87 12.11 0.39 16.67; C88 12.66 0.61 18.05; C89 10.77 -0.01 16.53; C90 10.08 -0.20 15.35; C91 8.70 -0.80 15.47; N92 10.54 0.14 14.12; H93 13.57 0.01 18.18; H94 11.95 0.37 18.84; H95 12.96 1.66 18.15; H96 10.23 -0.22 17.44; H97 8.16 -0.31 16.28; H98 8.13 -0.72 14.55; H99 8.79 -1.86 15.73; H100 10.00 -0.31 13.39"}, {"state": "Hacnac", "formula": "C₅H₉NO", "bonded_neighbours_Å": {"H1": "N8 1.02"}, "bader_charges_e": {"H1": 0.51, "O2": -1.21, "N8": -1.28}}, {"state": "HCl", "formula": "HCl", "bonded_neighbours_Å": {"H1": "Cl2 1.28"}, "bader_charges_e": {"H1": 0.29, "Cl2": -0.29}}, {"state": "the surface without its Ni atom and 2 Cl", "formula": "Ni₂₃Cl₄₆", "other_starts_relaxed_by_dft_lie_higher_by_eV": [0.0, 1.11], "bonded_neighbours_Å": {"Cl47": "Ni19 2.32, Ni16 2.32", "Cl57": "Ni23 2.20, Ni19 2.41", "Cl56": "Ni22 2.20, Ni16 2.41", "Ni23": "Cl57 2.20, Cl59 2.24, Cl60 2.29, Cl58 2.30", "Ni22": "Cl56 2.20, Cl63 2.24, Cl54 2.29, Cl45 2.29", "Cl59": "Ni23 2.24, Ni17 2.34", "Ni21": "Cl52 2.36, Cl53 2.37, Cl55 2.38, Cl58 2.40, Cl33 2.40, Cl60 2.44", "Ni17": "Cl61 2.29, Cl33 2.32, Cl59 2.34, Cl48 2.39, Cl60 2.41"}, "moments_muB": {"cell": 46.0, "sizes on the other Ni": "1.59 to 1.64"}, "gap_eV": {"r²SCAN+rVV10": 1.41, "HSE06-D3(BJ)": 3.27}, "dipole_e_Å": 0.2, "positions_Å": "Ni17 15.47 -1.84 13.50; Ni21 15.00 0.59 11.11; Ni22 6.77 4.25 13.47; Ni23 12.85 0.17 13.47; Cl47 9.73 2.09 11.12; Cl56 8.97 4.28 13.61; Cl57 12.05 2.21 13.61; Cl59 13.18 -2.00 13.97"}, {"state": "Ni(acnac)₂", "formula": "NiC₁₀H₁₆N₂O₂", "other_starts_relaxed_by_dft_lie_higher_by_eV": [0.63, 0.69], "bonded_neighbours_Å": {"Ni1": "N23 1.83, N8 1.83, O2 1.83, O17 1.83"}, "bader_charges_e": {"Ni1": 1.05, "O2": -1.17, "N8": -1.23, "O17": -1.17, "N23": -1.23}, "homo_lumo_gap_eV": {"r²SCAN+rVV10": 2.38, "HSE06-D3(BJ)": 4.03}, "positions_Å": "Ni1 9.50 10.50 9.01; O2 8.15 11.72 9.27; C3 8.26 12.89 9.78; C4 6.97 13.65 9.87; C5 9.44 13.47 10.22; C6 10.68 12.81 10.17; C7 11.90 13.53 10.68; N8 10.79 11.60 9.69; H9 6.26 13.08 10.47; H10 7.10 14.64 10.30; H11 6.53 13.74 8.87; H12 9.41 14.47 10.63; H13 11.77 13.78 11.73; H14 12.80 12.92 10.57; H15 12.04 14.46 10.13; H16 11.73 11.20 9.69; O17 10.85 9.29 8.75; C18 10.73 8.11 8.24; C19 12.03 7.35 8.16; C20 9.55 7.53 7.80; C21 8.31 8.20 7.85; C22 7.10 7.48 7.33; N23 8.20 9.41 8.33; H24 11.90 6.37 7.73; H25 12.74 7.92 7.56; H26 12.45 7.25 9.16; H27 9.59 6.53 7.39; H28 6.95 6.55 7.88; H29 6.20 8.09 7.43; H30 7.23 7.22 6.28; H31 7.27 9.80 8.33"}, {"state": "NiCl₂", "formula": "NiCl₂", "bonded_neighbours_Å": {"Ni1": "Cl3 2.04, Cl2 2.04"}, "bader_charges_e": {"Ni1": 0.99, "Cl3": -0.49}, "moments_muB": {"molecule": 2.0, "Ni1": 1.55, "Cl2": 0.22, "Cl3": 0.22}}]}, "run_times": ["r²SCAN+rVV10 relaxation in our DFT code, with the learned potential PET-MAD choosing the steps, 24 runs (69 to 100 atoms): 149 to 1,915 s each on 16 vCPUs (AMD EPYC, Intel Xeon).", "r²SCAN+rVV10 single point in our DFT code, with a search for lower electronic states, 29 runs (69 to 100 atoms): 85 to 1,202 s each on 16 vCPUs (AMD EPYC, AMD EPYC 9755, Intel Xeon).", "search for low forms with the learned potential PET-MAD and D3(BJ), 7 runs (69 to 100 atoms): 716 to 3,553 s each on 16 vCPUs (AMD EPYC, Intel Xeon).", "search for low forms with the learned potential PET-MAD and D3(BJ), 3 runs (69 to 72 atoms): 618 to 865 s each on 32 vCPUs (AMD EPYC, Intel Xeon).", "rev-vdW-DF2 single point in our DFT code, with a search for lower electronic states, 5 runs (69 to 100 atoms): 80 to 204 s each on 16 vCPUs (AMD EPYC, Intel Xeon, Intel Xeon 6975P-C).", "RPBE single point in our DFT code, with a search for lower electronic states, 5 runs (69 to 100 atoms): 42 to 109 s each on 16 vCPUs (AMD EPYC, AMD EPYC 9755, Intel Xeon 6975P-C).", "HSE06-D3(BJ) single point in our DFT code, with a search for lower electronic states, 3 runs (69 to 72 atoms): 21 to 25 s each on one H200.", "ωB97M-V single point in our DFT code, with a search for lower electronic states, 3 runs (69 to 72 atoms): 49 to 63 s each on one H200.", "anneals by molecular dynamics, and relaxations with a learned potential, and not DFT, 4 runs (69 to 100 atoms): 100 to 130 s each on one shared H100.", "HSE06-D3(BJ) single point in our DFT code, with a search for lower electronic states, 2 runs (86 to 100 atoms): 23 to 27 s each on one H100.", "ωB97M-V single point in our DFT code, with a search for lower electronic states (86 atoms): 51 s on one H100.", "search for a molecule's low forms with the learned potential OrbMol-v2, 4 runs (2 to 31 atoms): 9 to 380 s each on 8 vCPUs (AMD EPYC, Intel Xeon).", "r²SCAN+rVV10 relaxation of a molecule in our DFT code, with the learned potential OrbMol-v2 choosing the steps, 6 runs (2 to 31 atoms): 13 to 768 s each on 16 vCPUs (AMD EPYC, Intel Xeon).", "r²SCAN+rVV10 single point of a molecule in our DFT code, with a search for lower electronic states, 6 runs (2 to 16 atoms): 30 to 171 s each on 8 vCPUs (AMD EPYC).", "rev-vdW-DF2 single point of a molecule in our DFT code, with a search for lower electronic states, 3 runs (2 to 16 atoms): 21 to 54 s each on 8 vCPUs (AMD EPYC).", "RPBE single point of a molecule in our DFT code, with a search for lower electronic states, 3 runs (2 to 16 atoms): 9 to 25 s each on 8 vCPUs (AMD EPYC).", "HSE06-D3(BJ) single point of a molecule in our DFT code, with a search for lower electronic states, 2 runs (3 to 16 atoms): 13 to 19 s each on one H200.", "ωB97M-V single point of a molecule in our DFT code, with a search for lower electronic states, 2 runs (3 to 16 atoms): 20 to 22 s each on one H200.", "HSE06-D3(BJ) single point of a molecule in our DFT code, with a search for lower electronic states (2 atoms): 17 s on 8 vCPUs (AMD EPYC).", "ωB97M-V single point of a molecule in our DFT code, with a search for lower electronic states (2 atoms): 60 s on 8 vCPUs (AMD EPYC).", "r²SCAN+rVV10 single point of a molecule in our DFT code, with a search for lower electronic states, 4 runs (31 atoms): 199 to 387 s each on 16 vCPUs (Intel Xeon).", "rev-vdW-DF2 single point of a molecule in our DFT code, with a search for lower electronic states (31 atoms): 55 s on 16 vCPUs (Intel Xeon).", "RPBE single point of a molecule in our DFT code, with a search for lower electronic states (31 atoms): 63 s on 16 vCPUs (Intel Xeon 6975P-C).", "HSE06-D3(BJ) single point of a molecule in our DFT code, with a search for lower electronic states (31 atoms): 18 s on one H100.", "ωB97M-V single point of a molecule in our DFT code, with a search for lower electronic states (31 atoms): 71 s on one H100.", "r²SCAN+rVV10 single point of the bulk crystal in our DFT code, with a search for lower electronic states (3 atoms): 4 s on 16 vCPUs (AMD EPYC).", "rev-vdW-DF2 single point of the bulk crystal in our DFT code, with a search for lower electronic states (3 atoms): 5 s on 16 vCPUs (AMD EPYC).", "RPBE single point of the bulk crystal in our DFT code, with a search for lower electronic states (3 atoms): 4 s on 16 vCPUs (AMD EPYC).", "HSE06-D3(BJ) single point of the bulk crystal in our DFT code, with a search for lower electronic states (3 atoms): 46 s on 16 vCPUs (AMD EPYC).", "ωB97M-V single point of the bulk crystal in our DFT code, with a search for lower electronic states (3 atoms): 14 s on one H200."]}